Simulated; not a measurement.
{"formula": "Pd6Ga2B", "space_group": "Fm-3m", "property": "optical response and colour of a metal", "method": {"name": "r²SCAN", "program": "dft", "known_error": "In our tests on 21 metals, its reflectance near 633 nm missed the measured one by 4 percentage points in the median, but by 19 to 28 in copper, TiN and AuAl₂, and in an earlier test by 38 in VN."}, "notes": ["The spectrum is that of independent particles, without local fields or spin–orbit coupling. The free electrons' damping isn't calculated, but taken as 0.1 eV. The transitions between bands are smeared by 0.1 eV, and their lifetimes, which would smooth peaks and dips, are left out.", "A reflectance is a flat surface's at normal incidence, and the colour is that of its mirror reflection in daylight. They and ε are means over polarisations. The film is free-standing and has that mean ε, and the sunlight is AM1.5G. The sphere is far smaller than the wavelength, and a value for a range is a mean over photon energy.", "The lowest plasmon is taken as the first energy at which ε₁ rises through zero with an ε₂ under 2, or under 5 if that zero is sharp."], "structure": {"cell": {"a": 7.99}, "sites": [["Pd", "24e", 0.2553, 0, 0], ["Ga", "8c", 0.25, 0.25, 0.25], ["B", "4a", 0, 0, 0]], "relaxed_in": "r²SCAN", "starting_structure": "a calculated one from the Alexandria database"}, "values": {"unscreened_plasma_energy_of_free_electrons_eV": 4.11, "lowest_plasmon_eV": null, "interband_onset_eV": null, "reflectance_percent": {"450 nm": 54, "550 nm": 67, "633 nm": 70, "650 nm": 69}, "permittivity_at_633_nm": {"ε1": -14, "ε2": 29}, "interband_ε2": {"0.5 eV": 14, "0.75 eV": 11, "1 eV": 20, "1.25 eV": 49, "1.5 eV": 53, "2 eV": 26, "3 eV": 9.9, "5 eV": 7.2}, "plasmonic_quality_−ε1/ε2_at_633_nm": 0.51, "colour_CIELAB": {"L*": 85, "a*": -1, "b*": 11, "C*": 11}, "sunlight_absorbed_by_an_opaque_piece_percent": 38, "daylight_through_a_10_nm_film_percent": 21, "absorption_of_a_small_sphere_in_water_um2_per_um3": {"400 to 700 nm": 18, "700 to 1350 nm": 2.5}, "mean_interband_ε2_from_800_to_2500_nm": 30}, "ground_state": {"method": "r²SCAN", "program": "dft", "energy_above_hull_meV_per_atom": 75, "magnetic_order": "none"}, "notes_on_the_results": {"notes": ["The mean ε₁ first rises through zero at 0.71 eV, but with an ε₂ of 17 that is too damped to count as a plasmon. The mean ε has no plasmon up to 24 eV.", "Up to 8 eV, the mean ε₂ of the transitions between bands has a local peak of 57 at 1.4 eV. It is already over 1 at 0.3 eV, the lowest energy that is looked at, so no onset is given.", "The absorption of a small sphere of it in water has no strong, clear peak between 0.5 and 5 eV, but rises to 54 μm² per μm³ by 5 eV. The sphere's plasmon needs ε₁ near −3.5 and a small ε₂."]}, "run_times": {"this_property": ["r²SCAN single point with independent-particle optics (9 atoms, 8×8×8 k-mesh, 142 bands, k·p interpolation between the k-points): 57 s on 4 vCPUs (AMD EPYC)."]}}